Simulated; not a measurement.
{"formula": "Sc6Mg5Al", "space_group": "Cmmm", "property": "orbital make-up of the electronic states", "method": {"name": "r²SCAN, with Löwdin's projections of the states", "program": "our DFT code", "known_error": "In our tests on 61 crystals, our DFT code and VASP agreed within 0.05 eV on a centre and 1 point on a share nine times in ten, but another choice of orbitals often changes a share by 10 to 60% of itself, and typically moves a centre by 0.1 eV, or by 0.3 for an early metal's d and 0.7 for a metal's p."}, "notes": ["Our DFT code projects the states on free atoms' orbitals, made orthogonal by Löwdin's method, and our own script averages over energy, so counts and shares are approximate.", "A shell's centre is the mean energy of the middle 80% of its filled states, over all its element's atoms, and its marks are the means around their 10% and 90% points. Its count includes its share of the bonds, so a formally empty shell has one too.", "Energies are from the Fermi level, and states are counted down to −17 eV. A shell may have gaps between its marks, so its centre is a mean and needn't be a level. Weight in a distant band can pull a mark far out, and the centre too.", "Densities of states are of both spins, and are converged to about 5%, except beside narrow peaks and in dips. Those at the Fermi level are averaged over about 0.1 eV, so beside a steep edge they take in its tail.", "The rest of the states lies in shells that aren't named, such as most elements' outer s, or in no orbital, as between the atoms. Most metals' empty p shells aren't projected on, so their neighbours' counts and shares take in part of that weight.", "The d shell of Sc is wide enough to take in part of the neighbours' states, so its weight in the filled states and at the Fermi level can be too high."], "structure": {"cell": {"a": 5.024, "b": 15.094, "c": 7.109}, "sites": [["Sc", "4k", 0, 0, 0.26], ["Sc", "8n", 0, 0.3382, 0.2566], ["Mg", "2b", 0.5, 0, 0], ["Mg", "4i", 0, 0.1681, 0], ["Mg", "4j", 0, 0.1707, 0.5], ["Al", "2c", 0.5, 0, 0.5]], "relaxed_in": "r²SCAN", "starting_structure": "a calculated one from the Alexandria database"}, "values": {"filled_shells": {"Sc 3d": {"electrons_per_atom": 2.0, "centre_eV": -1.01, "lower_mark_eV": -2.8, "upper_mark_eV": -0.1}, "Al 3p": {"electrons_per_atom": 3.1, "centre_eV": -1.99, "lower_mark_eV": -4.0, "upper_mark_eV": -0.6}}, "states_at_the_fermi_level_per_eV_per_atom": 1.0, "mean_states_per_eV_per_atom_in_ranges_from_the_fermi_level": {"−1.5 to 0 eV": 0.8, "−0.3 to 0 eV": 1.01, "0 to 0.3 eV": 0.81, "0 to 1.5 eV": 0.93}, "shares_at_the_fermi_level_percent": {"Sc 3d": 79, "Al 3p": 2, "the rest": 19}, "states_at_the_fermi_level_per_eV_per_atom_of_its_element": {"Sc 3d": 1.57, "Al 3p": 0.23}}, "ground_state": {"method": "r²SCAN", "program": "our DFT code", "energy_above_hull_meV_per_atom": 1, "magnetic_order": "none"}, "notes_on_the_results": {"notes": ["Within 1.5 eV of the Fermi level the density of states, per eV and atom and averaged over about 0.1 eV, is highest (1.76) at the upper end of that range. Within 1.5 eV of the Fermi level it is lowest (0.54) at the lower end of that range."]}, "run_times": {"this_property": ["Our DFT code, r²SCAN single point with density of states (12 atoms, 320 k-points, 1,960-point k-mesh for the density of states): 42 s on 16 vCPUs (AMD EPYC)."]}}